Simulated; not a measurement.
{"formula": "Ca3Pd4Sn4", "space_group": "I-43m", "property": "Mössbauer parameters", "of": {"nucleus": "119Sn"}, "method": {"name": "r²SCAN", "program": "dft", "known_error": "In our tests its isomer shifts missed 27 measured ones by 0.12 mm/s on average, and its splittings were typically a quarter off, and too large for tin(II)."}, "notes": ["The parameters are for atoms at rest. Velocities are for the γ ray of 23.87 keV. The splitting has the sign of eQVzz, for the excited level's tabulated quadrupole moment Q of −132 mb (Stone, IAEA, INDC(NDS)-0833, 2021).", "The isomer shift is against CaSnO₃ or SnO₂, from the density at the nucleus by a straight line that is fitted to the measured shifts of 27 sites. How well it ranks similar crystals hasn't been tested.", "Spin–orbit coupling is left out, which can move the gradients at and beside Sn. In our tests it moved some heavy elements' by next to nothing, and Bi's in Bi₂Se₃ by over half."], "values": {"sites": {"Sn": {"isomer_shift_mm_per_s": 1.85, "quadrupole_splitting_mm_per_s": 1.47, "Vzz_1e21_V_per_m2": -17.8, "asymmetry": 0, "Vzz_axis": "along ⟨111⟩ (towards a neighbouring Pd)"}}}, "structure": {"cell": {"a": 8.104}, "sites": [["Ca", "6b", 0, 0.5, 0.5], ["Pd", "8c", 0.1318, 0.1318, 0.1318], ["Sn", "8c", 0.311, 0.311, 0.311]], "relaxed_in": "r²SCAN", "starting_structure": "a guess, made by putting other elements into a known structure and scaling its cell"}, "ground_state": {"method": "r²SCAN", "program": "dft", "energy_above_hull_meV_per_atom": 113, "magnetic_order": "none"}, "notes_on_the_results": {"notes": ["By Löwdin's projections, Sn's valence shell holds 1.45 s and 3.02 p electrons, of which the p orbital along the axis of Vzz holds 1.06 electrons, and the two across it 0.98 each on average. These counts move charge from anions to cations, so they compare only between sites with like neighbours, and to about 0.03 electron. In our tests an imbalance of under 0.2 electron followed the gradient poorly. In a few test crystals an s electron was worth about +3.6 mm/s of shift, and a p electron −0.4."]}, "run_times": {"this_property": ["r²SCAN single point with electric field gradients, 2 runs (11 atoms): 21 s (7×7×7 k-mesh) and 32 s (9×9×9 k-mesh) on 4 vCPUs (Intel Xeon).", "r²SCAN single point (11 atoms, 7×7×7 k-mesh): 30 s on 4 vCPUs (Intel Xeon).", "Together these used 5.5 vCPU-minutes."]}}